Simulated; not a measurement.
{"formula": "Zr2VRh", "space_group": "P4/mmm", "property": "relaxed structure and formation energy", "method": {"name": "r²SCAN", "program": "dft", "known_error": "On magnetic metals in our tests, it missed measured formation enthalpies by 0.08 eV per atom and volumes by 2% on average. Its competing phases and elements may have used any of our builds. Put on one zero, their energies agreed within 0.13 meV per atom in nine of ten, but about one magnetic run in fifty ended in another state."}, "notes": ["A learned potential took the relaxation's first steps, and DFT finished it. No distortion of lower symmetry was looked for, except any that an order of spins or orbitals brings, so the crystal may be unstable against one.", "The hull is built from a list of measured and predicted phases of these elements, in the same method. Most of those were relaxed by a learned potential and then loosely by DFT, which in a few left the potential's cell as it was.", "In our tests the cohesive energies of 22 transition metals missed by 0.4 eV per atom on average, and a compound carries its elements' errors in proportion.", "The states at the Fermi level are averaged over about 0.1 eV.", "The formation energy is relative to ω-Zr (lower in r²SCAN than its usual form), bcc V and fcc Rh.", "Our list of phases has no other structure of this formula, so none was compared.", "r²SCAN can give a metal moments that are too large, or that the real one lacks, and can choose the wrong order."], "structure": {"cell": {"a": 3.338, "c": 6.56}, "sites": [["Zr", "2g", 0, 0, 0.2565], ["V", "1c", 0.5, 0.5, 0], ["Rh", "1d", 0.5, 0.5, 0.5]], "relaxed_in": "r²SCAN", "before_relaxation": {"source": "a calculated one from the Alexandria database", "space_group": "P4/mmm", "cell": {"a": 3.288, "c": 6.679}, "sites": [["Zr", "2g", 0, 0, 0.2509], ["V", "1c", 0.5, 0.5, 0], ["Rh", "1d", 0.5, 0.5, 0.5]]}}, "values": {"formation_energy_eV_per_atom": -0.456, "energy_above_hull_meV_per_atom": 4, "cohesive_energy_eV_per_atom": 5.83, "band_gap_eV": 0.0, "states_at_fermi_level_per_eV_per_atom": 0.88, "unenhanced_sommerfeld_coefficient_mJ_per_K2_per_mol_of_atoms": 2.07, "density_g_per_cm3": 7.64, "volume_Å3_per_atom": 18.28, "magnetic_order": "antiferromagnetic", "kind_of_order_is_decided_in_this_method": true, "net_moment_μB_per_formula_unit": 0.0, "dimensions_of_bonding": 3, "is_polar": false, "nearest_neighbours_Å": {"Zr–Rh": 2.85, "Zr–V": 2.9}, "neighbours": {"Zr": "4 Rh at 2.85 Å, 4 V at 2.90 Å and 6 Zr (1 at 3.19, 4 at 3.34 and 1 at 3.37 Å)", "V": "8 Zr at 2.90 Å, 2 Rh at 3.28 Å and 4 V at 3.34 Å", "Rh": "8 Zr at 2.85 Å, 2 V at 3.28 Å and 4 Rh at 3.34 Å"}, "lowest_mixture_of_other_formulas": [{"formula": "Zr2V3Rh", "space_group": "R-3m", "share_of_atoms": 0.5, "formation_energy_eV_per_atom": -0.329, "structure_is_from": "Alexandria"}, {"formula": "Zr2Rh", "space_group": "I4/mmm", "share_of_atoms": 0.5, "formation_energy_eV_per_atom": -0.591, "structure_is_by_analogy": true}], "energy_above_that_mixture_meV_per_atom": 4}, "notes_on_the_results": {"notes": ["The Zr₂Rh in the mixture lies 7 meV per atom below a measured form, which is in space group I4/mcm (COD 1524522)."]}, "run_times": {"relaxation_and_ground_state": ["The learned potential PET-OMat, first guess at the structure, which DFT may not use (4 atoms): 10 s on 4 vCPUs (AMD EPYC).", "r²SCAN single point, 11 runs: from 10 s (4 atoms, 432 k-points, light settings) to 71 s (16 atoms, 128 k-points, spin-polarised, light settings) on 4 vCPUs (Intel Xeon), summing to 4.5 min.", "r²SCAN single point, 3 runs (spin-polarised): from 11 s (8 atoms, 1,568 k-points) to 30 s (16 atoms, 784 k-points) on 16 vCPUs (AMD EPYC), summing to 53 s.", "r²SCAN relaxation (4 atoms, 512 k-points, spin-polarised, 6 steps): 43 s on 4 vCPUs (Intel Xeon).", "r²SCAN relaxation, 7 runs (spin-polarised): from 10 s (8 atoms, 256 k-points, 5 steps) to 38 s (16 atoms, 784 k-points, 4 steps) on 16 vCPUs (AMD EPYC), summing to 2.0 min.", "r²SCAN single point with band energies (8 atoms, 1,568 k-points, bands at 157 k-points, spin-polarised): 14 s on 16 vCPUs (AMD EPYC).", "Together these used 72 vCPU-minutes."]}}